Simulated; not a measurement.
{"formula": "Na5GaO4", "space_group": "Pbca", "property": "orbital make-up of the electronic states", "method": {"name": "r²SCAN, with Löwdin's projections of the states", "program": "our DFT code", "known_error": "In our tests on 61 crystals, our DFT code and VASP agreed within 0.05 eV on a centre and 1 point on a share nine times in ten, but another choice of orbitals often changes a share by 10 to 60% of itself, and typically moves a centre by 0.1 eV, or by 0.3 for an early metal's d and 0.7 for a metal's p."}, "notes": ["Our DFT code projects the states on free atoms' orbitals, made orthogonal by Löwdin's method, and our own script averages over energy, so counts and shares are approximate.", "A shell's centre is the mean energy of the middle 80% of its filled states, over all its element's atoms, and its marks are the means around their 10% and 90% points. Its count includes its share of the bonds, so a formally empty shell has one too.", "What a shell has below the lowest energy that is counted, as in the 2s bands of N, O and F, is left out, so its count can be short.", "Energies are from the valence-band top, and states are counted down to −12 eV, or −17 for Ga 4s. A shell may have gaps between its marks, so its centre is a mean and needn't be a level. Weight in a distant band can pull a mark far out, and the centre too.", "The shares of the highest filled and the lowest empty state are means over any states that are degenerate with them. Those within 0.3 eV can differ, since a flatter band nearby can outweigh that state.", "The remaining notes are on the crystal's structure and ground state.", "The gap in r²SCAN is typically 20 to 30% too narrow, by our tests."], "caution": "Some of these results are doubtful; see the notes after them.", "values": {"filled_shells": {"Ga 4s": {"electrons_per_atom": 0.7, "centre_eV": -7.34, "lower_mark_eV": -16.9, "upper_mark_eV": -4.2}, "Ga 4p": {"electrons_per_atom": 0.9, "centre_eV": -2.17, "lower_mark_eV": -4.1, "upper_mark_eV": -1.8}, "O 2p": {"electrons_per_atom": 5.2, "centre_eV": -0.94, "lower_mark_eV": -2.8, "upper_mark_eV": -0.1}}, "shares_within_0.3_eV_of_the_valence_band_top_percent": {"O 2p": 97, "the rest": 3}, "shares_within_0.3_eV_of_the_conduction_band_bottom_percent": {"O 2p": 5, "Ga 4s": 2, "the rest": 92}, "shares_of_the_highest_filled_state_percent": {"O 2p": 97, "the rest": 3}, "shares_of_the_lowest_empty_state_percent": {"Ga 4s": 2, "O 2p": 1, "the rest": 96}}, "structure": {"cell": {"a": 5.91, "b": 17.92, "c": 10.229}, "sites": [["Na", "8c", 0.0736, 0.1393, 0.2006], ["Na", "8c", 0.0802, 0.0649, 0.9399], ["Na", "8c", 0.0895, 0.502, 0.1624], ["Na", "8c", 0.1086, 0.7491, 0.5828], ["Na", "8c", 0.1096, 0.6713, 0.8285], ["Ga", "8c", 0.1727, 0.1241, 0.4602], ["O", "8c", 0.1398, 0.6205, 0.0491], ["O", "8c", 0.1964, 0.5457, 0.3695], ["O", "8c", 0.2358, 0.7118, 0.3744], ["O", "8c", 0.2399, 0.6254, 0.6359]], "relaxed_in": "r²SCAN", "starting_structure": "a measured one from the Crystallography Open Database"}, "ground_state": {"method": "r²SCAN", "program": "our DFT code", "energy_above_hull_meV_per_atom": 0, "magnetic_order": "none"}, "notes_on_the_results": {"notes": ["The rest of the states lies in shells that aren't named, such as most elements' outer s, or in no orbital, as between the atoms. At the conduction-band bottom it is so large that the named shells are a poor description. Most metals' empty p shells aren't projected on, so their neighbours' counts and shares take in part of that weight."]}, "run_times": {"this_property": ["Our DFT code, r²SCAN single point with density of states (80 atoms, 45 k-points, 240-point k-mesh for the density of states): 14 min on 16 vCPUs (Intel Xeon)."]}}